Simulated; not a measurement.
{"fragment": "cyclo[CH(CH2CH3)CH2CH2CH2CH2]", "formula": "C7H14", "face": "Ni(111)", "about": "Part of a network of reactions for the thermal atomic layer deposition of Ni on itself. The slab was cut from the crystal at rev-vdW-DF2's lattice (a = 3.497 Å), and is 6.1 Å thick, with its lowest 50% of atoms held. It's a magnet in rev-vdW-DF2, with up to 0.7 μB on an atom, and the learned potentials that proposed its structures take no spin. In rev-vdW-DF2's tests of this slab with Cl, CO and an adatom, a finer k-mesh than the energies' moved an energy of adsorption by up to 0.01 eV (0.8%), a wider cell (where the site was the same) by 0.007 eV (0.4%), and more held layers by 0.01 eV (0.6%), where the percentages are of those energies' mean size. r²SCAN+rVV10 makes the clean slab a stronger magnet than rev-vdW-DF2 does (0.81 μB an atom against 0.65), and can stand apart on it: counted from CH₄ and H₂, it puts a C atom 0.48 eV higher, against at most 0.13 on the pure metals without spin.", "method": "Plane-wave PAW DFT. rev-vdW-DF2 made the structures and vibrations, from starts that learned potentials proposed, and r²SCAN+rVV10, optB88-vdW and RPBE are single points on those structures. optB88-vdW is close kin to rev-vdW-DF2, so their agreement shows little, and RPBE has no dispersion, so it binds large fragments too weakly. A star marks what is adsorbed. Each fragment is alone in its cell on a clean face, where a film that grows is crowded and rough. Energies are electronic, with no zero-point energy unless they say so. The slab is Ni64, with its lowest 32 atoms held, in a cell of 0.85 nm² by 25 Å, with a dipole correction. Its k-mesh is 2×2 shifted for structures and 3×3 shifted for energies, which are extrapolated from a Gaussian smearing of 0.2 eV. Each energy had a search for lower electronic states. rev-vdW-DF2's also tested for a magnet, and the other methods have spin only where it found one. Free molecules and solids were relaxed in rev-vdW-DF2 too, in cells and meshes of their own, and each method has one cutoff for them and the slab. Atoms count as bonded within 1.22 times the sum of their covalent radii plus 0.1 Å, and hollows of different stacking aren't told apart. Wavenumbers are with the slab held still, so by the reduced mass the stretch of a bond to one of its atoms is too low, by up to about half where that atom is much the lighter.", "search": "The learned potential PET-MAD relaxed 112 starts, which were made by docking it at random sites. It then tried 96 changes to the lowest. Another learned potential relaxed 144 more starts. DFT relaxed 5 of the proposed structures.", "known_errors": ["Against 9 binding energies of H, O and small molecules on Ru, Rh and Ir, derived from measurements, the mean absolute error was 0.33 eV (29% of the mean size) in rev-vdW-DF2, 0.49 (43%) in r²SCAN+rVV10, 0.33 (29%) in optB88-vdW and 0.29 (25%) in RPBE. In rev-vdW-DF2, all of them were too strong. RPBE's error is mostly that of NH₃ and two alkanes, which it binds too weakly or not at all. In rev-vdW-DF2, 7 differences between them of over 0.2 eV (0.61 on average) were 25% off, and 100% had the right sign. So rev-vdW-DF2 missed our pass mark (0.2 eV and 25%, with differences under 50% off and 85% right in sign). Trends between faces are barely tested. No measured case had a halogen, a precursor or a large ligand, or was on Mo or a compound.", "A random 75 early fragments were searched again, about three times as hard and from another seed. In rev-vdW-DF2 that found a state over 0.1 eV lower (3% of a mean formation energy) in 6 of them, by at most 0.8 eV. The larger ones among them had had about 50 to 65 starts on PET-MAD, where later ones have 112."], "adsorption_energy_eV": {"reaction": "cyclo[CH(CH2CH3)CH2CH2CH2CH2](g) → cyclo[CH(CH2CH3)CH2CH2CH2CH2]*", "rev-vdW-DF2": -0.73, "r²SCAN+rVV10": -0.89, "optB88-vdW": -0.88, "RPBE": 0.43, "range": "1.32 eV, 180% of their mean size (0.16 eV without RPBE)", "signs": "differ, but only by RPBE's"}, "formation_energy_eV": {"reaction": "7 CH4(g) → cyclo[CH(CH2CH3)CH2CH2CH2CH2]* + 7 H2(g)", "rev-vdW-DF2": 3.9, "r²SCAN+rVV10": 4.38, "optB88-vdW": 3.77, "RPBE": 6.1, "range": "2.33 eV, 51% of their mean size (0.61 eV without RPBE)", "signs": "agree"}, "desorption": {"about": "Whole, by detailed balance with an ideal gas, assuming that every collision sticks with no barrier, on 15 sites a nm². It may react sooner. The adsorbate's atoms vibrate harmonically on a rigid slab, with imaginary modes and those under 50 cm⁻¹ raised to that, which understates the entropy of what is loosely bound.", "°C": [200, 300, 400], "rev-vdW-DF2_zero_point_change_on_adsorbing_eV": -0.07, "free_energy_of_adsorption_at_10_Pa_eV": {"rev-vdW-DF2": [0.47, 0.73, 0.98], "r²SCAN+rVV10": [0.32, 0.57, 0.82], "optB88-vdW": [0.32, 0.58, 0.83]}, "log10_rate_constant_per_s": {"rev-vdW-DF2": [8.9, 10.3, 11.2], "r²SCAN+rVV10": [7.3, 8.9, 10.0], "optB88-vdW": [7.4, 8.9, 10.0], "range": [1.6, 1.4, 1.2]}, "unbound_at_this_structure_or_too_weakly_bound_for_a_rate_in": ["RPBE"]}, "in_rev-vdW-DF2": {"bonded": "no bond to the slab", "bonds_to_the_slab_Å": "none, and the nearest contact is 2.05 Å", "own_bonds_Å": {"C1–C5": 1.53, "C5–C8": 1.52, "C8–C10": 1.53, "C10–C13": 1.54, "C13–C16": 1.55, "C8–C19": 1.53, "C16–C19": 1.54}, "bader_charge_e": -0.03, "bader_charges_e": {"C1": 0.02, "C5": 0.05, "C8": 0.04, "C10": 0.03, "C13": 0.03, "C16": 0.02, "C19": 0.03}, "work_function_eV": {"clean": 5.33, "with_it": 4.64}, "moment_of_the_cell_μB": {"clean": 41.45, "with_it": 41.31}, "largest_move_of_a_slab_atom_Å": 0.02, "wavenumbers_cm-1": "39 48 50 73 80 81 97 125 160 213 243 384 421 526 611 714 748 789 842 878 908 926 932 944 997 1023 1030 1083 1113 1146 1159 1179 1201 1215 1220 1252 1257 1269 1281 1313 1319 1350 1406 1408 1417 1421 1423 1438 1441 2546 2768 2778 2815 2898 2907 2913 2927 2946 2966 2970 2972 2988 3007", "poses_and_their_eV_above_it_on_the_structures_mesh": [["no bond to the slab", 0.0], ["no bond to the slab", 0.02]], "structure_Å": "C1 0.00 0.00 3.41; H2 0.10 1.06 3.70; H3 -0.86 -0.42 3.94; H4 -0.25 -0.01 2.33; C5 1.28 -0.79 3.67; H6 2.13 -0.28 3.19; H7 1.50 -0.79 4.76; C8 1.24 -2.23 3.19; H9 1.12 -2.20 2.06; C10 0.10 -3.11 3.72; H11 -0.89 -2.84 3.32; H12 0.05 -3.00 4.82; C13 0.53 -4.54 3.34; H14 0.13 -5.30 4.03; H15 0.11 -4.78 2.34; C16 2.07 -4.52 3.28; H17 2.54 -5.20 4.02; H18 2.42 -4.88 2.29; C19 2.49 -3.05 3.49; H20 2.78 -2.88 4.55; H21 3.35 -2.76 2.87"}, "run_times": ["a search for a fragment's poses with the learned potential PET-MAD (85 atoms): 798 s on 16 vCPUs (AMD EPYC).", "relaxations with a learned potential, and not DFT (85 atoms): 36 s on one shared H100.", "rev-vdW-DF2 relaxation of a slab, 6 runs (64 to 85 atoms): 78 to 764 s each on 16 vCPUs (AMD EPYC, Intel Xeon).", "rev-vdW-DF2 single point on a slab, with a search for lower electronic states, 3 runs (64 to 85 atoms): 123 to 301 s each on 16 vCPUs (AMD EPYC, Intel Xeon).", "r²SCAN+rVV10 single point on a slab, with a search for lower electronic states, 2 runs (64 to 85 atoms): 596 to 859 s each on 16 vCPUs (AMD EPYC).", "optB88-vdW single point on a slab, with a search for lower electronic states, 2 runs (64 to 85 atoms): 349 to 463 s each on 16 vCPUs (Intel Xeon).", "RPBE single point on a slab, with a search for lower electronic states, 2 runs (64 to 85 atoms): 142 to 187 s each on 16 vCPUs (AMD EPYC, Intel Xeon).", "rev-vdW-DF2 force constants of an adsorbate by finite differences in the DFT code, 4 runs (85 atoms): 644 to 1,430 s each on 16 vCPUs (AMD EPYC, Intel Xeon)."]}